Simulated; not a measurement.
{"formula": "SiAs2", "space_group": "Pbam", "property": "orbital make-up of the electronic states", "method": {"name": "r²SCAN+rVV10, with Löwdin's projections of the states", "program": "our DFT code", "known_error": "In our tests on 61 crystals, our DFT code and VASP agreed within 0.05 eV on a centre and 1 point on a share nine times in ten, but another choice of orbitals often changes a share by 10 to 60% of itself, and typically moves a centre by 0.1 eV, or by 0.3 for an early metal's d and 0.7 for a metal's p."}, "notes": ["Our DFT code projects the states on free atoms' orbitals, made orthogonal by Löwdin's method, and our own script averages over energy, so counts and shares are approximate.", "A shell's centre is the mean energy of the middle 80% of its filled states, over all its element's atoms, and its marks are the means around their 10% and 90% points. Its count includes its share of the bonds, so a formally empty shell has one too.", "Energies are from the valence-band top, and states are counted down to −17 eV. A shell may have gaps between its marks, so its centre is a mean and needn't be a level. Weight in a distant band can pull a mark far out, and the centre too.", "The shares of the highest filled and the lowest empty state are means over any states that are degenerate with them. Those within 0.3 eV can differ, since a flatter band nearby can outweigh that state.", "The rest of the states lies in shells that aren't named, such as most elements' outer s, or in no orbital, as between the atoms.", "The remaining notes are on the crystal's structure and ground state.", "The gap in r²SCAN+rVV10 is typically 20 to 30% too narrow, by our tests."], "structure": {"cell": {"a": 10.171, "b": 15.047, "c": 3.65}, "sites": [["Si", "4g", 0.0918, 0.1462, 0], ["Si", "4h", 0.1897, 0.7641, 0.5], ["As", "4g", 0.1671, 0.2942, 0], ["As", "4g", 0.2277, 0.5449, 0], ["As", "4h", 0.0472, 0.8896, 0.5], ["As", "4h", 0.0983, 0.6141, 0.5]], "relaxed_in": "r²SCAN+rVV10", "starting_structure": "a calculated one from the Materials Project"}, "values": {"filled_shells": {"Si 3p": {"electrons_per_atom": 2.5, "centre_eV": null, "lower_mark_eV": null, "upper_mark_eV": -1.5}, "As 4s": {"electrons_per_atom": 1.7, "centre_eV": -10.48, "lower_mark_eV": -13.3, "upper_mark_eV": -3.7}, "As 4p": {"electrons_per_atom": 3.4, "centre_eV": -3.22, "lower_mark_eV": -7.9, "upper_mark_eV": -1.0}}, "shares_within_0.3_eV_of_the_valence_band_top_percent": {"As 4p": 80, "Si 3p": 10, "As 4s": 7, "the rest": 3}, "shares_within_0.3_eV_of_the_conduction_band_bottom_percent": {"As 4p": 51, "Si 3p": 25, "As 4s": 10, "the rest": 14}, "shares_of_the_highest_filled_state_percent": {"As 4p": 81, "Si 3p": 9, "As 4s": 7, "the rest": 2}, "shares_of_the_lowest_empty_state_percent": {"As 4p": 43, "Si 3p": 23, "As 4s": 18, "the rest": 16}}, "ground_state": {"method": "r²SCAN+rVV10", "program": "our DFT code", "energy_above_hull_meV_per_atom": 0, "magnetic_order": "none"}, "notes_on_the_results": {"notes": ["Part of Si 3p lies far down, among the s bands, which pull its lower mark down to −11.9 eV, and can pull its centre too, which comes out at −4.77 eV, so neither is given as a value."]}, "run_times": {"this_property": ["Our DFT code, r²SCAN+rVV10 single point with density of states (24 atoms, 63 k-points, 360-point k-mesh for the density of states): 69 s on 16 vCPUs (AMD EPYC)."]}}